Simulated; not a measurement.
{"formula": "HgAl2Se3", "space_group": "C2/m", "property": "orbital make-up of the electronic states", "method": {"name": "r²SCAN+rVV10, with Löwdin's projections of the states", "program": "our DFT code", "known_error": "In our tests on 61 crystals, our DFT code and VASP agreed within 0.05 eV on a centre and 1 point on a share nine times in ten, but another choice of orbitals often changes a share by 10 to 60% of itself, and typically moves a centre by 0.1 eV, or by 0.3 for an early metal's d and 0.7 for a metal's p."}, "notes": ["Our DFT code projects the states on free atoms' orbitals, made orthogonal by Löwdin's method, and our own script averages over energy, so counts and shares are approximate.", "A shell's centre is the mean energy of the middle 80% of its filled states, over all its element's atoms, and its marks are the means around their 10% and 90% points. Its count includes its share of the bonds, so a formally empty shell has one too.", "Energies are from the valence-band top, and states are counted down to −17 eV. A shell may have gaps between its marks, so its centre is a mean and needn't be a level. Weight in a distant band can pull a mark far out, and the centre too.", "The shares of the highest filled and the lowest empty state are means over any states that are degenerate with them. Those within 0.3 eV can differ, since a flatter band nearby can outweigh that state.", "These states are calculated without spin–orbit coupling, which would split Hg 5d and Se 4p.", "The remaining notes are on the crystal's structure and ground state.", "The gap in r²SCAN+rVV10 is typically 20 to 30% too narrow, by our tests."], "caution": "Some of these results are doubtful; see the notes after them.", "values": {"filled_shells": {"Hg 5d": {"electrons_per_atom": 9.9, "centre_eV": -6.42, "lower_mark_eV": -6.9, "upper_mark_eV": -5.6}, "Al 3p": {"electrons_per_atom": 1.7, "centre_eV": null, "lower_mark_eV": null, "upper_mark_eV": -1.9}, "Se 4p": {"electrons_per_atom": 4.6, "centre_eV": -3.11, "lower_mark_eV": -5.8, "upper_mark_eV": -1.1}}, "shares_within_0.3_eV_of_the_valence_band_top_percent": {"Se 4p": 70, "Al 3p": 5, "Hg 5d": 2, "the rest": 23}, "shares_within_0.3_eV_of_the_conduction_band_bottom_percent": {"Al 3p": 25, "Se 4p": 18, "Hg 5d": 1, "the rest": 56}, "shares_of_the_highest_filled_state_percent": {"Se 4p": 58, "Al 3p": 6, "Hg 5d": 2, "the rest": 34}, "shares_of_the_lowest_empty_state_percent": {"Se 4p": 20, "Al 3p": 14, "Hg 5d": 1, "the rest": 65}}, "structure": {"cell": {"a": 20.168, "b": 3.866, "c": 8.279, "beta": 97.46}, "sites": [["Hg", "4i", 0.1897, 0, 0.0103], ["Al", "4i", 0.205, 0, 0.3376], ["Al", "4i", 0.455, 0, 0.8453], ["Se", "4i", 0.083, 0, 0.3302], ["Se", "4i", 0.2216, 0, 0.6551], ["Se", "4i", 0.4269, 0, 0.1141]], "relaxed_in": "r²SCAN+rVV10", "starting_structure": "a calculated one from the Alexandria database"}, "ground_state": {"method": "r²SCAN+rVV10", "program": "our DFT code", "energy_above_hull_meV_per_atom": 106, "magnetic_order": "none"}, "notes_on_the_results": {"notes": ["Part of Al 3p lies far down, among the s bands, which pull its lower mark down to −13.7 eV, and can pull its centre too, which comes out at −6.10 eV, so neither is given as a value.", "The rest of the states lies in shells that aren't named, such as most elements' outer s, or in no orbital, as between the atoms. At the conduction-band bottom it is so large that the named shells are a poor description. Most metals' empty p shells aren't projected on, so their neighbours' counts and shares take in part of that weight.", "The remaining notes are on the crystal's structure and ground state.", "The crystal's relaxation moved far from the starting structure."]}, "run_times": {"this_property": ["Our DFT code, r²SCAN+rVV10 single point with density of states (12 atoms, 147 k-points, 1,575-point k-mesh for the density of states): 2.4 min on 16 vCPUs (Intel Xeon)."]}}